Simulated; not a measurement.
{"formula": "Ca4P2O", "space_group": "I4/mmm", "property": "relaxed structure and formation energy", "method": {"name": "r²SCAN", "program": "dft", "known_error": "On compounds other than oxides and halides in our tests, it missed measured formation enthalpies by 0.06 eV per atom and volumes by 1.6% on average. Its competing phases and elements may have used one too. Put on one zero, their energies agreed within 0.13 meV per atom in nine of ten, but about one magnetic run in fifty ended in another state."}, "notes": ["A learned potential took the relaxation's first steps, and DFT finished it. No distortion of lower symmetry was looked for, except any that an order of spins or orbitals brings, so the crystal may be unstable against one.", "The hull is built from a list of measured and predicted phases of these elements, in the same method. Most of those were relaxed by a learned potential and then loosely by DFT, which in a few left the potential's cell as it was.", "A label such as Ca1 counts that element's sites, in the structure's order.", "The formation energy is relative to fcc Ca, black P (measured enthalpies usually start from red P or else from white P, which lies higher) and O₂ molecules.", "Our list of phases has no other structure of this formula, so none was compared.", "The relaxed crystal is itself among the listed phases, one from the Materials Project.", "The gap in r²SCAN is typically 20 to 30% too narrow, by our tests."], "structure": {"cell": {"a": 4.486, "c": 15.042}, "sites": [["Ca", "4c", 0, 0.5, 0], ["Ca", "4e", 0, 0, 0.1732], ["P", "4e", 0, 0, 0.3638], ["O", "2a", 0, 0, 0]], "relaxed_in": "r²SCAN", "before_relaxation": {"source": "a calculated one from the Materials Project", "space_group": "I4/mmm", "cell": {"a": 4.498, "c": 15.05}, "sites": [["Ca", "4c", 0, 0.5, 0], ["Ca", "4e", 0, 0, 0.1733], ["P", "4e", 0, 0, 0.364], ["O", "2a", 0, 0, 0]]}}, "values": {"formation_energy_eV_per_atom": -1.907, "energy_above_hull_meV_per_atom": 0, "cohesive_energy_eV_per_atom": 4.47, "band_gap_eV": 1.62, "gap_is_direct": false, "least_direct_gap_eV": 1.85, "density_g_per_cm3": 2.61, "volume_Å3_per_atom": 21.62, "magnetic_order": "none", "dimensions_of_bonding": 3, "is_polar": false, "nearest_neighbours_Å": {"Ca–O": 2.24, "Ca–P": 2.87}, "neighbours": {"Ca1": "2 O at 2.24 Å (180° apart) and 4 P at 3.04 Å [CaO₂P₄ octahedron, angles 85 to 95°]", "Ca2": "1 O at 2.61 Å and 5 P (1 at 2.87 and 4 at 3.22 Å) [CaOP₅ octahedron, uneven bonds, angles 80 to 100°]", "P": "9 Ca (1 at 2.87, 4 at 3.04 and 4 at 3.22 Å)", "O": "6 Ca (4 at 2.24 and 2 at 2.61 Å)"}, "shortest_distances_of_other_pairs_Å": {"Ca–Ca": 3.17}, "lowest_mixture_of_other_formulas": [{"formula": "Ca3P2", "space_group": "C2/m", "share_of_atoms": 0.714, "formation_energy_eV_per_atom": -1.334, "structure_is_from": "OQMD"}, {"formula": "CaO", "space_group": "Fm-3m", "share_of_atoms": 0.286, "formation_energy_eV_per_atom": -3.219, "structure_is_from": "the Materials Project"}], "energy_above_that_mixture_meV_per_atom": -34}, "notes_on_the_results": {"notes": ["Through its 4 P and 2 O, Ca1 shares faces with 8 Ca, edges with 2 Ca, and corners with 14 Ca (Ca–O/P–Ca 129 to 180°). Through its 5 P and 1 O, Ca2 shares faces with 4 Ca, edges with 8 Ca, and corners with 17 Ca (Ca–O/P–Ca 129 to 180°).", "No moments survive from a start with parallel spins.", "The band gap is indirect, from Γ to the zone-boundary point k = (0, 0, 1). The least direct gap lies at the zone-boundary point k = (0, 0, 1). Here k is in the reciprocal axes of the conventional cell."]}, "run_times": {"relaxation_and_ground_state": ["r²SCAN single point, 2 runs (7 atoms): 7 s (243 k-points) and 8 s (75 k-points, spin-polarised) on 4 vCPUs (AMD EPYC).", "r²SCAN relaxation (7 atoms, 75 k-points, 4 steps): 6 s on 4 vCPUs (AMD EPYC).", "r²SCAN single point with band energies, 4 runs (7 atoms, 75 k-points): from 6 s (bands at 6 k-points) to 10 s (bands at 55 k-points) on 4 vCPUs (AMD EPYC), summing to 29 s.", "Together these used 3.3 vCPU-minutes."]}}